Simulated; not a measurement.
{"formula": "HfP", "space_group": "P6_3/mmc", "property": "Seebeck coefficient against doping and temperature", "of": {"carriers": "holes"}, "method": {"name": "Boltzmann equation at a constant relaxation time, on r²SCAN's bands with spin–orbit coupling", "program": "The DFT code and BoltzTraP2 26.3.1", "known_error": "In our tests on six undoped semimetals at 300 K, it had the wrong sign in four, and missed the measured coefficients by 9 to 177 μV/K. In later tests with the DFT code on ScAs and WSi₂, whose bands overlap by over 1 eV, it had the right signs, and missed their small coefficients by up to 7 μV/K. Our only test on a doped crystal whose bands overlap by over 0.1 eV in r²SCAN was Cu₃SbSe₄, which is really a semiconductor, and there it missed measured coefficients by up to 340 μV/K. Our checks add no k-points between the lines that a note describes, so a value can occasionally be off by several times what they show, above all where many bands cross near an edge, as in a supercell."}, "notes": ["Each mass is that of one parabolic band with as many holes and the same conductivity or Seebeck coefficient. Those are of the holes alone, and count the undoped crystal's own among them.", "The values without an axis are for grains of all orientations side by side.", "While one sign of carrier conducts, the coefficient depends on how the relaxation time changes with energy, and not on its length. The second set of values has scattering in proportion to the density of states, which in doped crystals missed measurements by more, nearly always falling short, and sometimes had the wrong sign. Among undoped semimetals it had the measured sign in CoSi, NbP, NbAs, TaAs and ScAs, but on r²SCAN's bands not in Fe₂VAl.", "Doping only moves the Fermi level in the static crystal's bands, which is crude at 10²¹ per cm³. Phonon drag and polarons are left out, and whether the crystal can be so doped or so heated isn't calculated."], "caution": "Some of these results are doubtful; see the notes after them.", "structure": {"cell": {"a": 3.665, "c": 12.348}, "sites": [["Hf", "4f", "1/3", "2/3", 0.6163], ["P", "2a", 0, 0, 0], ["P", "2c", "1/3", "2/3", 0.25]], "relaxed_in": "r²SCAN", "starting_structure": "a calculated one from the Materials Project"}, "values": {"net_doping_per_cm3": [1e+18, 1e+19, 1e+20, 1e+21], "seebeck_coefficient_microvolt_per_K": {"300 K": [-15, -15, -16, -13], "600 K": [-24, -24, -24, -13], "900 K": [-26, -26, -25, -12]}, "seebeck_coefficient_with_scattering_by_density_of_states_microvolt_per_K": {"300 K": [-7, -7, -7, -5], "600 K": [-12, -12, -11, -2], "900 K": [-12, -12, -11, 0]}, "seebeck_coefficient_by_axis_microvolt_per_K": {"a": {"300 K": [-12, -12, -12, -8], "600 K": [-19, -19, -18, -7], "900 K": [-19, -19, -18, -5]}, "c": {"300 K": [-31, -32, -33, -42], "600 K": [-51, -51, -52, -50], "900 K": [-58, -58, -58, -49]}}, "conductivity_over_relaxation_time_1e18_per_ohm_m_s": {"300 K": [190, 190, 190, 160], "600 K": [190, 190, 190, 170], "900 K": [200, 200, 200, 180]}, "conductivity_over_relaxation_time_by_axis_1e18_per_ohm_m_s": {"a": {"300 K": [230, 230, 230, 210], "600 K": [240, 240, 230, 220], "900 K": [250, 250, 240, 230]}, "c": {"300 K": [100, 100, 100, 68], "600 K": [100, 100, 99, 76], "900 K": [100, 100, 100, 85]}}, "undoped_seebeck_coefficient_microvolt_per_K": {"300 K": -15, "600 K": -24, "900 K": -26}, "undoped_seebeck_coefficient_with_scattering_by_density_of_states_microvolt_per_K": {"300 K": -7, "600 K": -12, "900 K": -12}, "undoped_seebeck_coefficient_by_axis_microvolt_per_K": {"a": {"300 K": -12, "600 K": -19, "900 K": -19}, "c": {"300 K": -31, "600 K": -51, "900 K": -58}}, "undoped_conductivity_over_relaxation_time_1e18_per_ohm_m_s": {"300 K": 190, "600 K": 190, "900 K": 200}, "undoped_conductivity_over_relaxation_time_by_axis_1e18_per_ohm_m_s": {"a": {"300 K": 230, "600 K": 240, "900 K": 250}, "c": {"300 K": 100, "600 K": 100, "900 K": 100}}, "undoped_carriers_of_each_sign_per_cm3": {"300 K": 1.1e+21, "600 K": 1.2e+21, "900 K": 1.3e+21}, "fermi_level_below_the_valence_band_top_eV": {"300 K": [0.73, 0.73, 0.74, 0.81], "600 K": [0.74, 0.74, 0.74, 0.81], "900 K": [0.74, 0.74, 0.75, 0.81]}, "conductivity_mass_in_electron_masses": {"300 K": [0.34, 0.34, 0.34, 0.37], "600 K": [0.35, 0.35, 0.35, 0.39], "900 K": [0.37, 0.37, 0.37, 0.41]}, "seebeck_mass_in_electron_masses": {"300 K": [0.61, 0.61, 0.62, 0.86], "600 K": [0.71, 0.71, 0.73, 0.93], "900 K": [0.8, 0.8, 0.81, 0.97]}, "overlap_of_these_bands_eV": 1.07}, "ground_state": {"method": "r²SCAN", "program": "dft", "energy_above_hull_meV_per_atom": 0, "magnetic_order": "none"}, "notes_on_the_results": {"notes": ["The undoped crystal's own electrons and holes change the coefficient by 10 μV/K or more up to 10²¹ per cm³ at 300 K, up to 10²¹ at 600 K and up to 10²¹ at 900 K, and the second set's often at heavier doping and lower temperature too. Those values, of which some even have their sign reversed, hang on the overlap, and on giving electrons and holes the same relaxation time. r²SCAN can close a real gap.", "The bands have an overlap of 1.07 eV, against an overlap of 1.18 eV without spin–orbit coupling. A narrow gap or an overlap can change much with the method, and these results with it.", "The sums count the calculated bands' states within 1.2 eV of the band edges, with BoltzTraP2's limit on the Fermi function's argument (fd._FD_XMAX) set to 60. For the second set, our script finds the mean squared velocity at each energy in bins of 0.005 meV, on up to eight randomly shifted k-meshes.", "BoltzTraP2 interpolated the bands from 1,970 k-points that symmetry leaves distinct, and misses further points in and around the overlap by about 3 meV. The crystal's lattice planes lie up to 12.3 Å apart, so each k-point near a band edge was put on a line of 12 across the zone, at right angles to those planes. As a check, the sums were repeated with lines of half as many, and with a Fourier series that is smoother from one line to the next, and on a coarser mesh of the interpolated bands, each time with other random shifts. That changes the given tables of Seebeck coefficients and conductivities by 2% or less, with a coefficient's size taken as at least 86 μV/K and at most 500.", "If the real crystal has a gap, even HSE06 may leave it too narrow or closed, since the structure was relaxed without one, which can move the bonds that set it.", "The undoped values hang on the overlap, and the coefficient above all on the assumption that electrons and holes have the same relaxation time.", "No doping that was calculated gives the coefficient the carriers' own sign, so they have no power factor."]}, "run_times": {"this_property": ["r²SCAN+SOC single point with band energies, 4 runs (8 atoms, 484 k-points): from 15 s (bands at 28 k-points) to 48 s (bands at 257 k-points) on 16 vCPUs (AMD EPYC), summing to 2.3 min.", "r²SCAN+SOC single point with band energies, 6 runs (8 atoms, 484 k-points): from 4.1 min (bands at 220 k-points) to 6.2 min (bands at 221 k-points) on 4 vCPUs (Intel Xeon), summing to 29 min.", "BoltzTraP2, band interpolation and Boltzmann transport, 4 runs (8 atoms, 14 bands): from 64 s to 2.7 min (both of those: 1,970 irreducible k-points) on 4 vCPUs (AMD EPYC), summing to 7.2 min.", "Together these used 3.0 vCPU-hours."]}}